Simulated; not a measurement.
{"material": "amorphous Hf₂Si₂O₅N₂", "defect": "interstitial O", "method": "These results are calculated by density functional theory, in the hybrid HSE06 unless a key names another functional. The film is modelled by 6 periodic cells, with no surface, which were chosen from 12 for a low energy, a wide gap and few dangling bonds. First the learned potential PET-MAD-S 1.6 quenched them from the melt at about 70 K/ps, with springs to keep hot anions from pairing. r²SCAN then aged each by keeping whichever of over 100 local disturbances lowered it, and r²SCAN+rVV10 relaxed it to zero stress. Plain r²SCAN then relaxed its atoms once more. Each site is a random hollow of a cell. The film only relaxes about the defect, and isn't melted or annealed with it. The search can move the defect by a bond or more, and to another place at each charge. Our plane-wave PAW DFT code relaxed each charge at fixed volume and spin, first in r²SCAN (500 eV) from distorted starts and from the neighbouring charges' structures, and then in HSE06 (450 eV) from the best of those, at Γ. Spin–orbit coupling and zero-point motion are left out. Charged cells have Kumagai and Oba's correction, and vertical levels that of Gake et al., both in our own code, with the film's dielectric constants from perturbation theory in r²SCAN, at Γ in one to three of its cells.", "known_error": "In our tests, mostly on vacancies, H and main-group guests in oxides and nitrides, a site's thermodynamic level in HSE06 moved by 0.05 eV in VASP at the same structures (root mean square), by 0.2 in a cell four times as large, and by 0.2 with 60% more starts, which moved a mean of six sites by 0.1. Most hardly moved, and a few by 1 eV or more. Those starts moved HSE06's vertical levels by 0.4 eV, and formation energies in both HSE06 and r²SCAN by 0.2, apart from two sites in Si₃N₄. Where we compared them, HSE06's gaps of such cells lay from about 1.5 eV under measured ones (SiO₂ and AlN) to about 1 over (Nb₂O₅), so whether a level near an edge is in a real film's gap isn't settled.", "check_against_measurements": "We found no measured level of an identified defect in an amorphous nitride. In HSE06, eleven vertical levels in amorphous oxides were 0.9 eV from measured absorption, photoemission and detrapping energies (root mean square), which misses our bar of 0.6, though an absorption also has the attraction that these leave out. The error in a change was 1.2 eV, against 2.1 for predicting none. HSE06's thermodynamic levels in two silicate glasses failed against redox potentials in melts: under 80% of pairs were in order, and changes were worse than predicting none. A melt compensates each charge and these cells don't, and the errors follow the defect's charge, by about 1 eV for each unit.", "definitions": "A level is the Fermi level at which two relaxed charges are equal in energy, whatever barrier lies between them. A vertical level keeps the atoms of its first charge, and has no attraction between electron and hole. Each method's edges are its own highest filled and lowest empty levels of the same cell with nothing added. They can be tail states, and they and the film's own traps can lie on the miscoordinated atoms that a fast quench leaves. U is the level at which a charge gains an electron less that at which it loses one. It is given only at sites where every carrier is on or beside the defect, so its mean needn't be the difference of the mean levels. A carrier counts as spread if under about half of it lies in a sphere of 15 atoms' volume. So small a cell can't hold a shallow, hydrogen-like state. A state with no unpaired electron is spin-restricted. Each method has its own state of each charge, which is the lowest that it found, except that one with a spread carrier has to be 0.7 eV lower to count, and one with a carrier trapped elsewhere 0.5 eV. Charges that weren't tried can be lower, as the film itself can trap further carriers. A bond is any contact within 0.45 Å of the covalent radii's sum that no third atom bridges at over 80°. Formation energies have the Fermi level at the method's own valence edge, and exchange atoms with O₂ molecules. They leave out what the glass itself gained, where undoing the defect shows a gain. An atom's spin or share is that in its Voronoi cell.", "charges_tried": ["+1", "0", "−1", "−2"], "site": "4 of 6", "place_angstrom": [1.06, 6.58, 8.19], "the_host_cells_atoms_by_number_of_bonds_in_r2scan": {"Hf": {"5": 7, "6": 10, "7": 2, "9": 1}, "N": {"3": 12, "4": 8}, "O": {"2": 21, "3": 29}, "Si": {"4": 19, "5": 1}}, "structure_before_relaxing_made_from_the_r2scan_host": {"lattice_angstrom": [[10.876, -0.064, -0.208], [-0.064, 11.077, -0.252], [-0.207, -0.256, 11.695]], "positions_angstrom": {"Hf1": [4.78, 10.76, 4.33], "Hf2": [4.6, 4.97, 7.13], "Hf3": [8.33, 6.34, 6.22], "Hf4": [5.16, 3.08, 9.85], "Hf5": [0.09, 10.51, 6.63], "Hf6": [8.18, 7.62, 2.85], "Hf7": [7.34, 10.61, 2.22], "Hf8": [6.65, -0.38, 10.93], "Hf9": [1.3, 1.28, 0.93], "Hf10": [2.22, 3.99, 10.44], "Hf11": [4.92, 8.63, 1.07], "Hf12": [3.78, 6.69, 9.64], "Hf13": [10.32, 2.46, 8.62], "Hf14": [0.69, 7.73, 10.58], "Hf15": [10.52, 0.1, 3.29], "Hf16": [7.01, 2.77, 0.82], "Hf17": [1.5, 6.82, 6.31], "Hf18": [8.03, 11.08, 7.68], "Hf19": [4.77, 5.28, 1.6], "Hf20": [4.99, 7.99, 6.64], "N21": [1.23, 8.74, 6.93], "N22": [5.94, 4.15, 11.49], "N23": [5.22, 6.91, -0.14], "N24": [10.38, 5.94, 6.03], "N25": [1.42, 2.44, 9.31], "N26": [2.34, 0.2, 10.92], "N27": [2.92, 3.88, 3.04], "N28": [2.6, 6.42, 4.58], "N29": [2.5, 8.68, 9.62], "N30": [9.64, 3.83, 10.02], "N31": [3.97, 4.68, 9.17], "N32": [8.99, 10.16, 6.06], "N33": [3.35, 6.75, 7.4], "N34": [7.63, 6.15, 10.36], "N35": [4.21, 8.77, 4.86], "N36": [0.73, 7.76, 0.91], "N37": [2.93, 9.2, 0.6], "N38": [7.1, 5.98, 1.68], "N39": [9.95, 5.52, 0.33], "N40": [0.99, 3.45, 0.55], "O41": [4.41, 1.54, 3.95], "O42": [8.0, 5.79, 4.16], "O43": [3.06, 1.56, 1.74], "O44": [8.05, 7.36, 7.91], "O45": [10.43, 0.84, 11.08], "O46": [8.97, 2.98, 0.71], "O47": [1.92, 6.05, 10.22], "O48": [5.91, 6.26, 6.28], "O49": [10.16, 6.56, 9.58], "O50": [6.83, 10.48, 4.31], "O51": [2.95, 5.06, 0.72], "O52": [0.26, 1.72, 2.59], "O53": [1.83, -0.13, 8.32], "O54": [3.73, 4.13, 5.65], "O55": [3.91, 1.2, 8.81], "O56": [4.19, 7.27, 2.45], "O57": [6.6, 0.81, 1.16], "O58": [8.64, 1.17, 3.49], "O59": [5.48, 5.11, 3.51], "O60": [5.2, 10.19, 2.43], "O61": [0.64, 0.15, 5.17], "O62": [4.99, 0.52, 6.43], "O63": [2.11, 8.69, 3.16], "O64": [3.95, 9.69, 7.68], "O65": [9.67, 3.47, 4.57], "O66": [7.55, 3.47, 2.97], "O67": [4.72, 9.78, 11.01], "O68": [9.97, 7.06, 2.67], "O69": [0.77, 10.41, 1.72], "O70": [10.16, 0.51, 8.09], "O71": [6.14, -0.03, 8.81], "O72": [5.58, 7.3, 8.75], "O73": [7.81, 8.03, 4.84], "O74": [7.32, 2.53, 5.41], "O75": [7.0, 8.71, 1.55], "O76": [5.14, 3.16, 1.84], "O77": [10.6, 3.35, 6.96], "O78": [6.58, 9.43, 6.66], "O79": [10.43, 9.32, 10.37], "O80": [1.26, 4.31, 5.27], "O81": [3.6, 2.69, 10.92], "O82": [8.03, 4.54, 6.93], "O83": [9.02, 9.62, 2.91], "O84": [6.49, 1.7, 10.66], "O85": [7.12, 8.82, 10.09], "O86": [5.87, 3.34, 7.69], "O87": [8.47, -0.17, 9.84], "O88": [0.91, 5.44, 2.44], "O89": [8.6, 10.68, 0.28], "O90": [8.11, 2.01, 7.83], "Si91": [10.18, 3.81, 0.02], "Si92": [-0.07, 6.49, 1.67], "Si93": [9.51, 10.56, 10.77], "Si94": [2.67, 4.69, 4.55], "Si95": [1.86, 4.35, 1.74], "Si96": [8.36, 2.63, 4.15], "Si97": [4.78, 0.11, 7.95], "Si98": [7.03, 5.05, 3.13], "Si99": [7.62, 9.53, 5.4], "Si100": [3.04, 9.82, 10.88], "Si101": [2.33, 9.36, 8.07], "Si102": [9.25, 5.5, 10.38], "Si103": [1.62, 9.0, 1.64], "Si104": [3.32, 7.76, 3.81], "Si105": [7.16, 7.45, 9.27], "Si106": [10.62, 4.28, 5.64], "Si107": [7.31, 3.11, 6.94], "Si108": [6.72, 6.01, -0.08], "Si109": [2.34, 1.04, 9.47], "Si110": [3.94, 2.45, 2.72], "O111": [1.06, 6.58, 8.19]}}, "gap_in_hse06_ev": 4.31, "gap_in_r2scan_ev": 3.32, "levels": [{"charges": "+1/0", "above_valence_edge_in_hse06_ev": 0.48, "below_conduction_edge_in_hse06_ev": 3.83, "above_valence_edge_in_r2scan_ev": -0.11}, {"charges": "0/−1", "above_valence_edge_in_hse06_ev": 2.4, "below_conduction_edge_in_hse06_ev": 1.91, "above_valence_edge_in_r2scan_ev": 1.51}, {"charges": "−1/−2", "above_valence_edge_in_hse06_ev": 1.13, "below_conduction_edge_in_hse06_ev": 3.18, "above_valence_edge_in_r2scan_ev": 0.53}, {"charges": "0/−2", "above_valence_edge_in_hse06_ev": 1.76, "below_conduction_edge_in_hse06_ev": 2.55, "above_valence_edge_in_r2scan_ev": 1.02}], "vertical_levels": [{"from_charge": "+1", "to_charge": "0", "above_valence_edge_in_hse06_ev": 1.89, "below_conduction_edge_in_hse06_ev": 2.42}, {"from_charge": "−1", "to_charge": "−2", "above_valence_edge_in_hse06_ev": 3.08, "below_conduction_edge_in_hse06_ev": 1.23}], "u_by_charge_in_hse06_ev": {"0": 1.91, "−1": -1.27}, "states_in_hse06": [{"charge": "+1", "unpaired_electrons": 1, "carriers": "on or beside the defect", "lowest_of_the_charges_tried_at_fermi_levels": "below 0.48 eV", "formation_energy_in_hse06_ev": -1.5, "formation_energy_in_r2scan_ev": -1.06, "correction_included_in_hse06_ev": 0.19, "bonds_of_the_added_O": "N at 1.32, Hf at 2.07 Å", "O_atoms_that_moved_over_1.2_angstrom_and_may_have_moved_the_defect": 1, "new_bonds_between_anions": ["N33–O111 at 1.32 Å"], "atoms_with_most_spin": [{"atom": "N33", "spin": 0.52, "from_the_added_atom_angstrom": 1.3, "bonds": "O at 1.32, Hf at 2.26, Hf at 2.29, Hf at 2.39 Å"}, {"atom": "O111", "spin": 0.33}], "other_minima": [{"uncorrected_energy_over_this_in_hse06_ev": -0.43, "unpaired_electrons": 1, "carriers": "some trapped elsewhere in the film"}, {"uncorrected_energy_over_this_in_hse06_ev": 0.91, "unpaired_electrons": 3, "carriers": "some trapped elsewhere in the film"}], "unpaired_electrons_tried_in_either_method": [1, 3], "starts": {"HSE06": 3, "r²SCAN": 25}, "largest_force_ev_per_angstrom": 0.022, "relaxed_positions_of_atoms_that_moved_over_0.15_angstrom": {"Hf3": [8.15, 6.34, 6.22], "Hf12": [3.86, 6.68, 9.82], "Hf17": [1.09, 6.95, 5.87], "N24": [10.17, 5.97, 5.88], "O80": [1.17, 4.55, 5.22], "O111": [2.28, 6.16, 7.36]}}, {"charge": "0", "unpaired_electrons": 0, "carriers": "on or beside the defect", "lowest_of_the_charges_tried_at_fermi_levels": "above 0.48 eV and below 1.76 eV", "formation_energy_in_hse06_ev": -1.02, "formation_energy_in_r2scan_ev": -1.18, "bonds_of_the_added_O": "N at 1.45, Hf at 2.00, Hf at 2.26 Å", "O_atoms_that_moved_over_1.2_angstrom_and_may_have_moved_the_defect": 1, "new_bonds_between_anions": ["N33–O111 at 1.45 Å"], "other_minima": [{"uncorrected_energy_over_this_in_hse06_ev": 0.21, "unpaired_electrons": 0}], "unpaired_electrons_tried_in_either_method": [0, 2], "starts": {"HSE06": 3, "r²SCAN": 28}, "largest_force_ev_per_angstrom": 0.033, "relaxed_positions_of_atoms_that_moved_over_0.15_angstrom": {"Hf3": [8.17, 6.32, 6.23], "Hf17": [1.21, 6.85, 6.05], "N24": [10.22, 5.94, 5.89], "N33": [3.47, 6.87, 7.56], "O80": [1.18, 4.44, 5.18], "O111": [2.41, 5.91, 7.35]}}, {"charge": "−1", "unpaired_electrons": 1, "carriers": "on or beside the defect", "formation_energy_in_hse06_ev": 1.38, "formation_energy_in_r2scan_ev": 0.34, "correction_included_in_hse06_ev": 0.08, "bonds_of_the_added_O": "Hf at 1.97, Hf at 2.18 Å", "O_atoms_that_moved_over_1.2_angstrom_and_may_have_moved_the_defect": 1, "atoms_with_most_spin": [{"atom": "O111", "spin": 0.52}, {"atom": "N33", "spin": 0.42, "from_the_added_atom_angstrom": 2.2, "bonds": "Hf at 2.09, Hf at 2.21, Hf at 2.23, Hf at 2.38 Å"}], "other_minima": [{"uncorrected_energy_over_this_in_hse06_ev": -0.45, "unpaired_electrons": 1, "carriers": "some trapped elsewhere in the film"}], "unpaired_electrons_tried_in_either_method": [1], "starts": {"HSE06": 2, "r²SCAN": 21}, "largest_force_ev_per_angstrom": 0.038, "relaxed_positions_of_atoms_that_moved_over_0.15_angstrom": {"Hf2": [4.27, 5.0, 7.11], "N21": [1.15, 8.7, 7.08], "N24": [10.31, 5.89, 5.91], "N33": [3.41, 7.0, 7.55], "O54": [3.69, 3.98, 5.54], "O80": [1.15, 4.2, 4.98], "Si107": [7.17, 3.12, 6.9], "O111": [2.13, 5.27, 7.39]}}, {"charge": "−2", "unpaired_electrons": 0, "lowest_of_the_charges_tried_at_fermi_levels": "above 1.76 eV", "formation_energy_in_hse06_ev": 2.51, "formation_energy_in_r2scan_ev": 0.87, "correction_included_in_hse06_ev": 0.4, "bonds_of_the_added_O": "Hf at 2.02, Hf at 2.08, Hf at 2.43 Å", "O_atoms_that_moved_over_1.2_angstrom_and_may_have_moved_the_defect": 1, "other_minima": [{"uncorrected_energy_over_this_in_hse06_ev": 0.12, "unpaired_electrons": 0}], "unpaired_electrons_tried_in_either_method": [0], "starts": {"HSE06": 3, "r²SCAN": 13}, "largest_force_ev_per_angstrom": 0.022, "relaxed_positions_of_atoms_that_moved_over_0.15_angstrom": {"Hf2": [4.28, 5.04, 7.08], "Hf3": [8.33, 6.12, 6.18], "Hf4": [5.08, 3.14, 9.73], "Hf5": [0.11, 10.41, 6.9], "Hf8": [6.58, -0.25, 10.97], "Hf9": [1.28, 1.35, 1.19], "Hf10": [2.13, 4.28, 9.65], "Hf11": [4.9, 8.63, 1.26], "Hf12": [3.89, 6.9, 9.69], "Hf13": [10.14, 2.43, 8.51], "Hf14": [0.67, 7.86, 10.49], "Hf15": [10.59, 0.05, 3.53], "Hf17": [1.48, 6.6, 6.66], "Hf18": [8.01, 10.79, 7.95], "N21": [1.14, 8.6, 7.33], "N22": [5.93, 4.23, 11.35], "N24": [10.35, 5.77, 5.99], "N25": [1.19, 2.4, 9.24], "N26": [2.35, 0.31, 11.07], "N27": [2.99, 3.97, 2.92], "N28": [2.63, 6.33, 4.83], "N29": [2.6, 8.8, 9.81], "N31": [4.11, 4.88, 9.18], "N32": [9.01, 10.08, 6.22], "N33": [3.48, 7.02, 7.56], "N34": [7.69, 6.36, 10.39], "N36": [0.7, 7.92, 0.81], "N37": [2.99, 9.35, 0.81], "N40": [0.87, 3.39, 0.7], "O41": [4.55, 1.61, 3.95], "O44": [8.11, 7.18, 7.81], "O45": [10.29, 0.48, 11.81], "O46": [8.93, 3.09, 0.61], "O47": [1.97, 6.25, 10.19], "O48": [5.78, 6.2, 6.32], "O51": [3.02, 4.98, 0.5], "O52": [0.42, 1.7, 2.97], "O53": [1.82, -0.13, 8.48], "O54": [3.66, 3.95, 5.56], "O57": [6.84, 0.9, 1.18], "O60": [5.3, 10.32, 2.41], "O61": [0.7, -0.04, 5.4], "O63": [2.0, 8.46, 3.23], "O65": [9.53, 3.47, 4.48], "O69": [0.83, 10.4, 2.02], "O70": [10.07, 0.41, 8.3], "O72": [5.7, 7.54, 8.84], "O75": [6.94, 8.6, 1.8], "O77": [10.53, 3.09, 6.75], "O79": [10.26, 9.34, 10.18], "O80": [1.14, 4.1, 4.93], "O81": [3.29, 2.71, 10.44], "O82": [7.98, 4.35, 6.96], "O84": [6.19, 1.72, 10.73], "O85": [7.56, 9.16, 9.43], "O86": [5.72, 3.31, 7.65], "O87": [8.43, 0.32, 10.15], "O88": [1.13, 5.63, 2.26], "O89": [8.33, 10.22, 0.22], "O90": [7.93, 1.81, 7.8], "Si92": [0.01, 6.58, 1.58], "Si93": [9.33, 10.45, 10.89], "Si95": [1.92, 4.41, 1.57], "Si100": [3.06, 9.94, 11.06], "Si101": [2.36, 9.39, 8.23], "Si104": [3.26, 7.66, 3.93], "Si105": [7.3, 7.57, 9.15], "Si106": [10.62, 4.13, 5.52], "Si107": [7.17, 2.96, 6.94], "Si109": [2.4, 1.28, 9.67], "O111": [1.93, 4.93, 7.68]}}]}